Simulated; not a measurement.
{"title": "Selective deposition: Hf(NMe₂)₄ [tetrakis(dimethylamido)hafnium] on a layer of the inhibitor IMe [1,3-dimethylimidazol-2-ylidene] on bare Ru(0001)", "layer": {"each_molecule_binds_by": "IMe → C₅H₇N₂* + ½ H₂", "molecules_in_the_full_cell": 6, "molecules_per_nm2": 3.8, "note": "The layer is taken as given here, whether or not it would form and last at a process's temperature."}, "notation": "A star marks what is bound to the surface, and an inhibitor's group is written as its formula in square brackets.", "series": [{"series": "Selective deposition: Hf(NMe₂)₄ [tetrakis(dimethylamido)hafnium] on a layer of IMe [1,3-dimethylimidazol-2-ylidene] on each surface", "what_changes": "the surface"}, {"series": "Selective deposition: each precursor on a layer of IMe [1,3-dimethylimidazol-2-ylidene] on bare Ru(0001)", "what_changes": "the precursor"}, {"series": "Selective deposition: Hf(NMe₂)₄ [tetrakis(dimethylamido)hafnium] on a layer of each inhibitor on bare Ru(0001)", "what_changes": "the inhibitor"}], "method": {"slab": "The slab was cut from the bulk crystal, with 4 atomic layers. The lowest 2 are held at the bulk's places. Its pattern was then repeated in a wider cell. Learned potentials proposed the layer's packing. For this record DFT relaxed all but the 50 held atoms of the slab's 184 (Ru₁₀₀C₃₀H₄₂N₁₂), in a periodic cell of 13.49 by 13.49 Å at 120° (1.57 nm²) that is 30 Å high. Those atoms and that height are the full layer's.", "dft": "Plane-wave PAW DFT, with a cutoff of 510 eV (around which the plane waves fade out), a 2×2 mesh of k-points shifted from Γ by 0.5 and 0.5 of a step, Gaussian smearing of 0.2 eV and a dipole correction. Each gas is one molecule in a box, at the same cutoff. Structures were converged on r²SCAN+rVV10's own forces, to 0.05 eV/Å, or at worst 0.1, unless a doubt says otherwise, by our optimiser, in which a learned potential only chooses the next point. Each energy is then a single point with a search for lower electronic states, magnetic ones included. The values in optB88-vdW and rev-vdW-DF2 are such single points on r²SCAN+rVV10's structures, and not those methods' own minima or saddles.", "search": "The structures were proposed by the potential PET-MAD (PET-MAD-S 1.6, learned from r²SCAN without spin), with D3(BJ) added. For binding, the whole precursor was dropped on the layer from up to 26 starts, and the lowest were briefly annealed with the layer. A reaction's own start counts as bound too, unless the potential's way in to it has a hump that would hinder it. A lower start behind such a hump is noted, or listed as a reaction if it binds by over 1.8 eV. Each search's energies count from the lowest, in DFT, of a few forms of the layer alone, among them any lower one that it had itself made. These reactions were searched, unless a note says otherwise: the sort that is fastest on the clean face and up to two others, at the roomiest places that the layer leaves, and the likeliest of a few sorts of attack on the inhibitor. For each, the precursor was lowered into the layer from up to 26 starts, held with its bonds half made, and annealed. The lowest structures were climbed to saddles, or scanned along those bonds. Where the top was low, the precursor was also drawn back out by stages, to look for a higher point on its way in. DFT then converged the best path's top and its products, but didn't follow the path between them. A saddle has a negative curvature in DFT along the reacting bonds, and may have soft unstable motions besides. Where none was reached, the top is a structure that springs held, without the springs' energy, which can lie above or below the true saddle. Where the way in has a top too, the values are for the one whose free energy at 500 K is estimated to be higher, and each rate takes whichever is higher by its own method and temperature. A second learned potential also annealed some of the best structures, and its structure is used where DFT found that clearly lower. A lower pose or path, or another reaction altogether, may exist.", "states": "All of these are r²SCAN+rVV10's, unless a key names another method. An atom's number is its place in the cell, and a bonded neighbour is any atom within about 1.3 times the sum of the covalent radii, which at a saddle can be a mere contact. Energies count from the surface before the step, with any arriving gas far away. Atoms' moments are Hirshfeld's. The dipole is the whole cell's, and is positive where its positive end is on top. The room above a site is the mean distance to the inhibitors' nearest heavy atom from points 1.5, 3 and 4.5 Å above it, each counted up to 6 Å. Positions are those of the precursor and the atoms that hold it, with the vacuum along +z.", "rates": "Rates are by transition-state theory, from each named method's energies on r²SCAN+rVV10's structures, with a value for each temperature. The spread is the range of the methods' logarithms. rev-vdW-DF2 and optB88-vdW are close kin, so their agreement shows little. Gases are ideal, with their translation, rigid rotation, symmetry number and spin. Estimated vibrations come from a rule of ours, which turns a gas's rigid motions into soft vibrations and is fitted to calculated ones, so their prefactors are only typical ones. On 919 calculated states, most of them outside that fit, it misses the free energy's thermal part by 12% on average (about 13-fold in a rate at 280 °C), and by far more with bulky ligands, so it's shifted to match a like calculated state where there is one. For a bulky precursor that is bonded or reacting on an insulator's layer, that shift instead comes from fits of ours to how tightly its structure is held, made on about 4,000 calculated states. With each face left out in turn, they miss those states' thermal part by 5% on average (about threefold in a rate at 250 °C). They're less sure in the most crowded states, and at a top that is no saddle. On a conductor's layer the same fits are used, and are less sure, since they were made on insulators. They're corrected there by half of their mean miss on the clean face, for that precursor or else for others. Every site is taken to cover 0.2 nm², to match the calculated one, to ignore its neighbours and to trap each molecule that strikes it while it's empty. Desorption follows from that by detailed balance. “At once” marks a constant over kT/h, about 10¹³ s⁻¹, where this theory fails and no spread is given. A reaction's rate is how fast an unreacted site is converted for good, if that were its only reaction. A product can fall back until its by-product leaves, or until a further step uses it up, which is assumed to take a second. Only the time that a site spends unreacted is counted, so a rate can exceed that step's. An H atom that splits off an arriving molecule on a metal is assumed not to return. The rate includes the wait for a molecule, so it can't exceed the collisions, and methods that all reach that limit may still differ on the barrier. Tunnelling, other conformers and a weakly bound molecule's free gliding are left out, so the spread isn't the whole error. These are single steps on an ideal face, and not rates of growth."}, "known_errors": ["This method's transition states missed our check against measurements: r²SCAN+rVV10 put 18 of 19, mostly of small molecules on silicon and metals, lower against the gas than experiments do, and was off by 0.38 eV on average (76% of their mean size, or 3.7 decades in a rate at 250 °C), and rev-vdW-DF2 by 0.30 eV (59%). A second check judged r²SCAN+rVV10's mean errors by pass marks that we fixed beforehand. Its measurements are mostly of small molecules, and its desorptions mostly of weakly bound ones, near 200 K. The 55 free-energy barriers to desorption from metals were 22% off, mostly too high, which passes, but is no better than guessing one value for all (rev-vdW-DF2 was 30% off, mostly too low, and misses). Without Au and Ag r²SCAN+rVV10's error is 32%, which would miss. The 31 on bare oxides and graphite were 18% off, which passes (rev-vdW-DF2 was 29% off, and misses). The 20 prefactors of desorption were 1.5 decades off, mostly too high, which only just passes, but is no better than guessing one value for all. The 16 free-energy barriers to a first reaction on metals were 26% off, mostly too low, which misses (rev-vdW-DF2 was 26% off, mostly too low, and misses). The 14 free-energy barriers to a layer's decomposition on metals were 51% off, mostly too high, which misses, and is no better than guessing one value for all (rev-vdW-DF2 was 50% off, and misses). The worst was four times too high, in a perfect layer that left its fragments no free site, and 3 more layers gave no value. The 10 chances that a precursor reacts at a collision were 4.2 decades off, too high in 8, which misses, and is no better than guessing one value for all (rev-vdW-DF2 was 4.0 decades off, too high in 8, and misses). About half of those references are our estimates from the dose that saturates a face, whereas the calculation is for its best site. The 12 chances that H₂ or CH₄ reacts at a collision with a metal were 1.6 decades off, too high in 12, which passes (rev-vdW-DF2 was 1.0 decades off, too high in 10, and passes). The 43 full layers' densities were 27% off, which misses. On metals the outcome was right for 42 of 43 molecules that react on heating, and 18 of 27 that leave whole, which misses. Another 5 of its slowest cases hadn't ended. No rate was checked for a precursor of Mo, Ru or Hf, on a native oxide, or for any precursor on a layer.", "The layer is one packing in a small periodic cell, on an ideal slab, and a missing molecule repeats in every cell. A real layer has a range of gaps, and boundaries and dirt, and can spread aside to make room. A co-reactant can also change it, as by hydrolysing a silane's remaining ligands. So these numbers don't say whether a real film grows. No barrier in a layer has been checked against a measurement.", "Forty cases on layers were searched again, from another seed and with twice the effort. In r²SCAN+rVV10, 76 bound states moved by 0.06 eV on average (5% of the binding), and three were lower by 0.2 to 0.9 eV. 126 reactions' tops moved by 0.15 eV (13% of their mean distance from the gas's level): 12 were lower by 0.2 to 1.3 eV, and 14 higher by 0.2 to 1.0. So the fastest rate at 250 °C moved over a hundredfold on 17 of 75 faces. Both searches share their potentials and their rules for sites, and can miss the same path.", "Outside the rates, energies are electronic ones, extrapolated to no smearing, with no zero-point, thermal or entropy terms and no spin–orbit coupling. They hold for this slab and coverage, and the slab's size wasn't varied for this case.", "These are calculated steps on ideal slabs, and no forecast of whether or where a film grows, even where the methods agree. A rule that we built on such steps called 22 of 50 published cases of selective deposition rightly (44%), where always saying “no selectivity” gets 25."], "on_the_full_layer": {"the_layer_alone": {"room_above_the_roomiest_site_Å": 2.3, "work_function_eV": 1.95, "dipole_e_Å": 2.77}, "binding": {"value": {"quantity": "adsorption energy of the whole precursor, which is negative where it binds", "eV": {"r²SCAN+rVV10": -0.74, "optB88-vdW": -0.87, "rev-vdW-DF2": -0.59}, "agreement": "The slab's 3 methods with dispersion agree on the sign, and span 0.28 eV, or 38% of r²SCAN+rVV10's value."}, "held_by": "no bond or hydrogen bond, going by distances", "shortest_distances_Å": {"its H to an inhibitor's H": 2.09}, "height_of_its_Hf_above_the_undisturbed_layer's_highest_heavy_atom_Å": 3.7, "bader_charge_of_the_bound_molecule_e": -0.01}, "reactions": [{"sort": "scission of one of its C–H bonds", "equation": "Hf(NMe₂)₄ → C₈H₂₃HfN₄* + H*, by C–H scission", "outcome": "DFT converged a saddle, which in the learned potential leads from the whole precursor to the products.", "doubts": ["Its way in between the inhibitors wasn't followed all the way from the gas, and may have a higher point.", "Some of these results are doubtful; see the notes after them."], "values": [{"quantity": "energy of the saddle, from the layer and the gas apart", "eV": {"r²SCAN+rVV10": 2.26, "optB88-vdW": 2.19, "rev-vdW-DF2": 2.46}, "agreement": "The slab's 3 methods with dispersion agree on the sign, and span 0.27 eV, or 12% of r²SCAN+rVV10's value."}, {"quantity": "barrier, from the bound precursor to the saddle", "eV": {"r²SCAN+rVV10": 3.0, "optB88-vdW": 3.06, "rev-vdW-DF2": 3.06}, "agreement": "The slab's 3 methods with dispersion span 0.06 eV, or 2% of r²SCAN+rVV10's value."}, {"quantity": "that top less the same reaction's on the clean face, each from its own reactants apart, in its own cell and at its own best site, which needn't be the same one", "eV": {"r²SCAN+rVV10": 5.84, "optB88-vdW": 4.92, "rev-vdW-DF2": 5.3}, "agreement": "The slab's 3 methods with dispersion agree on the sign, and span 0.92 eV, or 16% of r²SCAN+rVV10's value."}, {"quantity": "reaction energy with all the products on the surface, from the layer and the gas apart", "eV": {"r²SCAN+rVV10": 0.51, "optB88-vdW": 0.42, "rev-vdW-DF2": 0.72}, "agreement": "The slab's 3 methods with dispersion agree on the sign, and span 0.30 eV, or 59% of r²SCAN+rVV10's value."}], "states": [{"state": "the reaction's top", "energy_eV": 2.26, "lengths_Å": {"C186–H190": 1.89, "H190–Ru87": 1.86, "C186–Ru87": 3.65}, "height_of_its_Hf_above_the_undisturbed_layer's_highest_heavy_atom_Å": 2.2, "bonded_neighbours_Å": {"Ru87": "H190 1.86, 9 Ru at 2.62 to 2.77", "C186": "H191 1.07, H189 1.08, N187 1.37", "H190": "Ru87 1.86"}, "bader_charges_e": {"Ru87": 0.01, "C186": 0.45, "H190": -0.17}, "moments_muB": {"cell": 0.72, "Ru87": 0.2, "C186": 0.28, "H190": -0.02}, "work_function_eV": 1.82, "dipole_e_Å": 2.88}, {"state": "the products on the surface", "energy_eV": 0.51, "lengths_Å": {"C186–H190": 7.0, "H190–Ru87": 1.86, "C186–Ru87": 8.13}, "height_of_its_Hf_above_the_undisturbed_layer's_highest_heavy_atom_Å": 3.8, "bonded_neighbours_Å": {"Ru87": "H190 1.86, 9 Ru at 2.56 to 2.84", "C186": "H191 1.08, H189 1.08, N187 1.37", "H190": "Ru86 1.80, Ru87 1.86, Ru82 1.92"}, "bader_charges_e": {"Ru87": 0.05, "C186": 0.35, "H190": -0.29}, "moments_muB": {"cell": 1.0, "Ru87": 0.0, "C186": 0.52, "H190": 0.0}, "work_function_eV": 1.97, "dipole_e_Å": 2.75}], "positions_Å": {"the reaction's top": "Ru87 6.79 5.45 12.41; Hf185 6.12 4.35 18.92; C186 6.43 5.73 16.04; N187 6.92 5.36 17.26; C188 7.92 6.29 17.80; H189 6.47 6.79 15.82; H190 7.02 5.49 14.26; H191 5.59 5.18 15.69; H192 8.64 6.56 17.03; H193 8.48 5.84 18.63; H194 7.45 7.21 18.17; C195 6.95 1.79 20.36; N196 7.37 2.86 19.47; C197 8.74 2.67 19.03; H198 7.60 1.72 21.24; H199 5.93 1.96 20.71; H200 6.97 0.81 19.85; H201 9.03 3.46 18.34; H202 8.86 1.71 18.50; H203 9.44 2.67 19.87; C204 5.53 6.98 20.14; N205 6.17 5.71 20.42; C206 6.79 5.68 21.72; H207 5.13 7.00 19.12; H208 6.23 7.82 20.23; H209 4.69 7.18 20.82; H210 7.25 4.71 21.90; H211 7.57 6.46 21.82; H212 6.06 5.86 22.53; C213 3.79 2.27 18.74; N214 4.19 3.63 19.01; C215 3.11 4.33 19.68; H216 4.56 1.72 18.19; H217 3.58 1.72 19.67; H218 2.87 2.23 18.14; H219 3.38 5.36 19.92; H220 2.20 4.35 19.06; H221 2.83 3.83 20.62"}, "notes_on_the_results": {"doubts": ["Its product has a HfC₈H₂₃N₄ with no bond to the face or the layer. Whether that would stay wasn't calculated."]}}, {"sort": "scission of its Hf–NMe₂ bond", "equation": "Hf(NMe₂)₄ → Hf(NMe₂)₃* + NMe₂*"}], "not_searched": ["No attack on the inhibitor was searched, since none of the usual sorts suits it and this precursor."], "rates": {"celsius": [150, 250, 350], "gas_pressure_Pa": 10, "log10_collisions_with_a_site_per_second": [4.1, 4.1, 4.0], "the_whole_molecule": {"vibrations": "estimated", "entropy_of_adsorption_J_per_mol_K_at_250_C_and_1_bar": -215, "desorption": {"log10_rate_constant_per_second": {"r²SCAN+rVV10": [11.6, "at once", "at once"], "rev-vdW-DF2": ["at once", "at once", "at once"], "optB88-vdW": [10.0, 11.8, 12.9]}}, "log10_share_of_sites_taken_if_it_did_not_react": {"r²SCAN+rVV10": [-7.5, -9.0, -10.0], "rev-vdW-DF2": [-9.2, -10.4, -11.1], "optB88-vdW": [-5.9, -7.7, -8.9], "spread": [3.3, 2.7, 2.2]}}, "reactions": [{"equation": "Hf(NMe₂)₄ → C₈H₂₃HfN₄* + H*, by C–H scission", "vibrations": "estimated", "over_its_transition_state_from_the_bound_molecule": {"log10_prefactor_per_second_at_250_C": 10.7, "arrhenius_activation_energy_eV_at_250_C": {"r²SCAN+rVV10": 2.8, "rev-vdW-DF2": 2.86, "optB88-vdW": 2.86}, "log10_rate_constant_per_second": {"r²SCAN+rVV10": [-22.7, -16.3, -12.0], "rev-vdW-DF2": [-23.3, -16.8, -12.4], "optB88-vdW": [-23.4, -16.9, -12.5], "spread": [0.7, 0.6, 0.5]}}, "log10_reverse_rate_constant_per_second": {"r²SCAN+rVV10": [-11.0, -7.0, -4.2], "rev-vdW-DF2": [-10.9, -6.9, -4.1], "optB88-vdW": [-11.2, -7.1, -4.3], "spread": [0.3, 0.2, 0.2]}, "log10_chance_that_a_colliding_molecule_reacts_before_it_leaves": {"r²SCAN+rVV10": [-34.3, -29.4, -26.0], "rev-vdW-DF2": [-36.7, -31.3, -27.6], "optB88-vdW": [-33.4, -28.7, -25.4], "spread": [3.3, 2.6, 2.2]}, "log10_rate_per_site_per_second_if_it_were_the_only_reaction": {"r²SCAN+rVV10": [-30.2, -25.3, -21.9], "rev-vdW-DF2": [-32.5, -27.2, -23.5], "optB88-vdW": [-29.3, -24.6, -21.3], "spread": [3.2, 2.6, 2.2]}}, {"equation": "Hf(NMe₂)₄ → Hf(NMe₂)₃* + NMe₂*"}]}}, "on_the_layer_with_one_molecule_missing": {"the_layer_alone": {"room_above_the_roomiest_site_Å": 2.7, "work_function_eV": 2.21, "dipole_e_Å": 2.56}, "binding": {"value": {"quantity": "adsorption energy of the whole precursor, which is negative where it binds", "eV": {"r²SCAN+rVV10": -1.08, "optB88-vdW": -1.22, "rev-vdW-DF2": -0.85}, "agreement": "The slab's 3 methods with dispersion agree on the sign, and span 0.37 eV, or 34% of r²SCAN+rVV10's value."}, "held_by": "no bond or hydrogen bond, going by distances", "shortest_distances_Å": {"its H to an inhibitor's H": 2.08}, "height_of_its_Hf_above_the_undisturbed_layer's_highest_heavy_atom_Å": 2.0, "bader_charge_of_the_bound_molecule_e": -0.04}, "reactions": [{"sort": "scission of one of its C–H bonds", "equation": "Hf(NMe₂)₄ → C₈H₂₃HfN₄* + H*, by C–H scission", "outcome": "DFT converged a saddle, which in the learned potential leads from the whole precursor to the products. On the way in between the inhibitors, the potential found no hump that lay above both its own top of the reaction and a level 1.1 eV under the gas.", "values": [{"quantity": "energy of the saddle, from the layer and the gas apart", "eV": {"r²SCAN+rVV10": 0.22, "optB88-vdW": 0.26, "rev-vdW-DF2": 0.53}, "agreement": "The slab's 3 methods with dispersion agree on the sign, and span 0.31 eV, or 141% of r²SCAN+rVV10's value."}, {"quantity": "barrier, from the bound precursor to the saddle", "eV": {"r²SCAN+rVV10": 1.3, "optB88-vdW": 1.48, "rev-vdW-DF2": 1.39}, "agreement": "The slab's 3 methods with dispersion span 0.18 eV, or 14% of r²SCAN+rVV10's value."}, {"quantity": "that top less the same reaction's on the clean face, each from its own reactants apart, in its own cell and at its own best site, which needn't be the same one", "eV": {"r²SCAN+rVV10": 3.79, "optB88-vdW": 2.99, "rev-vdW-DF2": 3.37}, "agreement": "The slab's 3 methods with dispersion agree on the sign, and span 0.80 eV, or 21% of r²SCAN+rVV10's value."}, {"quantity": "reaction energy with all the products on the surface, from the layer and the gas apart", "eV": {"r²SCAN+rVV10": -0.83, "optB88-vdW": -0.58, "rev-vdW-DF2": -0.38}, "agreement": "The slab's 3 methods with dispersion agree on the sign, and span 0.45 eV, or 54% of r²SCAN+rVV10's value."}], "states": [{"state": "the reaction's top", "energy_eV": 0.22, "lengths_Å": {"C172–H175": 1.56, "H175–Ru86": 1.64, "C172–Ru86": 2.4}, "height_of_its_Hf_above_the_undisturbed_layer's_highest_heavy_atom_Å": 1.0, "bonded_neighbours_Å": {"Ru86": "H175 1.64, C172 2.40, 9 Ru at 2.65 to 2.74", "C172": "H177 1.10, H176 1.12, N173 1.42, Ru86 2.40", "H175": "Ru86 1.64"}, "bader_charges_e": {"Ru86": 0.04, "C172": 0.27, "H175": -0.06}, "work_function_eV": 2.14, "dipole_e_Å": 2.61}, {"state": "the products on the surface", "energy_eV": -0.83, "lengths_Å": {"C172–H175": 2.82, "H175–Ru86": 1.85, "C172–Ru86": 2.22}, "height_of_its_Hf_above_the_undisturbed_layer's_highest_heavy_atom_Å": 0.7, "bonded_neighbours_Å": {"Ru86": "H175 1.85, C172 2.22, 9 Ru at 2.60 to 2.79", "C172": "H177 1.11, H176 1.17, N173 1.44, Ru86 2.22, Ru90 2.43", "H175": "Ru86 1.85, Ru87 1.87, Ru82 1.93"}, "bader_charges_e": {"Ru86": 0.18, "C172": 0.14, "H175": -0.3}, "work_function_eV": 2.21, "dipole_e_Å": 2.54}], "positions_Å": {"the reaction's top": "Ru86 9.47 5.39 12.45; Hf171 10.08 5.54 17.76; C172 10.37 5.02 14.65; N173 10.36 5.92 15.75; C174 10.96 7.21 15.48; H175 8.96 5.04 13.98; H176 11.39 4.97 14.20; H177 10.16 4.00 14.98; H178 12.04 7.14 15.29; H179 10.78 7.91 16.31; H180 10.53 7.69 14.57; C181 12.82 6.87 18.53; N182 11.83 5.84 18.77; C183 12.17 5.07 19.95; H184 13.82 6.44 18.37; H185 12.57 7.47 17.65; H186 12.89 7.56 19.39; H187 11.43 4.29 20.13; H188 12.21 5.71 20.85; H189 13.16 4.59 19.85; C190 7.38 6.53 18.66; N191 8.80 6.80 18.73; C192 9.09 7.89 19.63; H193 7.15 5.77 17.91; H194 6.79 7.43 18.40; H195 6.98 6.18 19.63; H196 10.17 8.06 19.69; H197 8.62 8.83 19.31; H198 8.73 7.68 20.65; C199 8.60 3.41 19.47; N200 9.37 3.71 18.29; C201 9.74 2.51 17.57; H202 8.37 4.31 20.03; H203 7.65 2.91 19.22; H204 9.15 2.73 20.14; H205 10.35 2.74 16.69; H206 10.33 1.84 18.20; H207 8.86 1.96 17.22"}}, {"sort": "scission of its Hf–NMe₂ bond", "equation": "Hf(NMe₂)₄ → Hf(NMe₂)₃* + NMe₂*"}], "not_searched": ["No attack on the inhibitor was searched, since none of the usual sorts suits it and this precursor."], "rates": {"celsius": [150, 250, 350], "gas_pressure_Pa": 10, "log10_collisions_with_a_site_per_second": [4.1, 4.1, 4.0], "the_whole_molecule": {"vibrations": "estimated", "entropy_of_adsorption_J_per_mol_K_at_250_C_and_1_bar": -215, "desorption": {"log10_prefactor_per_second_at_250_C": 19.1, "arrhenius_activation_energy_eV_at_250_C": {"r²SCAN+rVV10": 0.97, "rev-vdW-DF2": 0.74, "optB88-vdW": 1.11}, "log10_rate_constant_per_second": {"r²SCAN+rVV10": [7.6, 9.8, 11.3], "rev-vdW-DF2": [10.3, 12.0, 13.1], "optB88-vdW": [5.9, 8.4, 10.1], "spread": [4.4, 3.6, 3.0]}}, "log10_share_of_sites_taken_if_it_did_not_react": {"r²SCAN+rVV10": [-3.4, -5.7, -7.2], "rev-vdW-DF2": [-6.1, -7.9, -9.0], "optB88-vdW": [-1.8, -4.4, -6.1], "spread": [4.3, 3.5, 2.9]}}, "reactions": [{"equation": "Hf(NMe₂)₄ → C₈H₂₃HfN₄* + H*, by C–H scission", "note": "By r²SCAN+rVV10 at 150 °C its H could return within a second, so its rate holds only if that H is carried off.", "vibrations": "estimated", "over_its_transition_state_from_the_bound_molecule": {"log10_prefactor_per_second_at_250_C": 10.8, "arrhenius_activation_energy_eV_at_250_C": {"r²SCAN+rVV10": 1.1, "rev-vdW-DF2": 1.19, "optB88-vdW": 1.28}, "log10_rate_constant_per_second": {"r²SCAN+rVV10": [-2.3, 0.2, 1.9], "rev-vdW-DF2": [-3.4, -0.7, 1.2], "optB88-vdW": [-4.5, -1.6, 0.4], "spread": [2.2, 1.8, 1.5]}}, "log10_reverse_rate_constant_per_second": {"r²SCAN+rVV10": [0.6, 3.1, 4.8], "rev-vdW-DF2": [2.3, 4.5, 5.9], "optB88-vdW": [3.2, 5.1, 6.5], "spread": [2.6, 2.0, 1.7]}, "log10_chance_that_a_colliding_molecule_reacts_before_it_leaves": {"r²SCAN+rVV10": [-9.9, -9.6, -9.4], "rev-vdW-DF2": [-13.6, -12.6, -11.9], "optB88-vdW": [-10.4, -10.0, -9.7], "spread": [3.7, 3.0, 2.5]}, "log10_rate_per_site_per_second_if_it_were_the_only_reaction": {"r²SCAN+rVV10": [-5.8, -5.5, -5.3], "rev-vdW-DF2": [-9.5, -8.6, -7.9], "optB88-vdW": [-6.3, -6.0, -5.7], "spread": [3.7, 3.1, 2.6]}}, {"equation": "Hf(NMe₂)₄ → Hf(NMe₂)₃* + NMe₂*"}]}}, "run_times": ["annealing of the layer with the learned potential PET-MAD and D3(BJ), 2 runs (170 to 184 atoms): 493 to 916 s each on 16 vCPUs (AMD EPYC).", "search for the precursor's poses on the layer with the learned potential PET-MAD and D3(BJ), 2 runs (207 to 221 atoms): 1,249 to 1,431 s each on 16 vCPUs (AMD EPYC).", "search for the precursor's reaction in the layer with the learned potential PET-MAD and D3(BJ), 4 runs (207 to 221 atoms): 1,766 to 4,635 s each on 16 vCPUs (AMD EPYC, Intel Xeon).", "r²SCAN+rVV10 relaxation of a molecule in the DFT code, with the learned potential PET-MAD choosing the steps (37 atoms): 169 s on 16 vCPUs (AMD EPYC).", "r²SCAN+rVV10 single point of a molecule in the DFT code, with a search for lower electronic states (37 atoms): 47 s on 16 vCPUs (AMD EPYC).", "r²SCAN+rVV10 relaxation, with the learned potential PET-MAD choosing the steps, 11 runs (170 to 221 atoms): 81 to 1,970 s each on 16 vCPUs (AMD EPYC, Intel Xeon).", "anneals by molecular dynamics, and relaxations with a learned potential, and not DFT, 6 runs (207 to 221 atoms): 182 to 311 s each on one shared H100.", "r²SCAN+rVV10 single point, with a search for lower electronic states, 10 runs (170 to 221 atoms): 1,867 to 8,423 s each on 16 vCPUs (AMD EPYC, Intel Xeon).", "r²SCAN+rVV10 search for a saddle in the DFT code, with the learned potential PET-MAD choosing the steps, 4 runs (207 to 221 atoms): 374 to 1,304 s each on 16 vCPUs (AMD EPYC, Intel Xeon).", "r²SCAN+rVV10 search for a saddle in the DFT code, with the learned potential PET-MAD choosing the steps (221 atoms): 886 s on 32 vCPUs (AMD EPYC).", "r²SCAN+rVV10 single point, with a search for lower electronic states, 2 runs (221 atoms): 1,026 to 2,217 s each on 32 vCPUs (AMD EPYC, Intel Xeon).", "r²SCAN+rVV10 relaxation, with the learned potential PET-MAD choosing the steps (221 atoms): 752 s on 32 vCPUs (AMD EPYC).", "r²SCAN+rVV10 held relaxation, with the learned potential PET-MAD choosing the steps, 2 runs (207 to 221 atoms): 245 to 559 s each on 16 vCPUs (AMD EPYC).", "rev-vdW-DF2 single point, with a search for lower electronic states, 7 runs (170 to 221 atoms): 841 to 4,230 s each on 16 vCPUs (AMD EPYC, Intel Xeon).", "optB88-vdW single point, with a search for lower electronic states, 7 runs (170 to 221 atoms): 835 to 3,437 s each on 16 vCPUs (AMD EPYC, Intel Xeon).", "rev-vdW-DF2 single point of a molecule in the DFT code, with a search for lower electronic states (37 atoms): 23 s on 16 vCPUs (AMD EPYC).", "optB88-vdW single point of a molecule in the DFT code, with a search for lower electronic states (37 atoms): 24 s on 16 vCPUs (AMD EPYC).", "rev-vdW-DF2 single point, with a search for lower electronic states, 3 runs (207 to 221 atoms): 370 to 947 s each on 32 vCPUs (AMD EPYC, Intel Xeon).", "optB88-vdW single point, with a search for lower electronic states, 3 runs (207 to 221 atoms): 312 to 1,414 s each on 32 vCPUs (AMD EPYC, Intel Xeon)."]}